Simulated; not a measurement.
{"material": "YNi on GaP(110)", "family": "metallic compounds on III–V and II–VI semiconductors", "design": {"semiconductor": "GaP", "face": "(110)", "contact": "YNi"}, "name": "YNi on GaP(110)", "semiconductor": "GaP", "semiconductor_face": "(110)", "contact": "YNi", "contact_structure": "relaxed from COD 2106095", "contact_space_group": "Pnma", "spin": "none, so any magnetic order is left out", "terminating_element": null, "segregated_element": null, "method": "Periodic cells of alternating semiconductor and contact, each with two interfaces and its own orientation of the contact, which takes the strain. The learned potential PET-MAD chose each cell's endings and arrangement. Our DFT code then relaxed all but the semiconductor's middle in r²SCAN (PAW, 480 eV). A barrier joins r²SCAN's Fermi level to the bulk's HSE06 band edges through the electrostatic potential in that middle, with spin–orbit coupling in the valence edge. It and the interface energy are means of the cell's two interfaces. The interface energy is against the bulk semiconductor and the strained contact, whose strain energy is the learned potential's, at the chemical potentials given, which are in the middle of any range that is left free, and against the pure element for any added atoms. That with no reservoir has each cell at the potentials that favour it least, of those that the two crystals allow. A relaxation has settled once its forces are under 0.12 eV/Å and the next step promises under 0.03 eV, or once they are under 0.35 eV/Å and two steps have gained under 0.03 eV.", "check_against_measurements": {"summary": "This method failed its comparison with measurements on such contacts. Against 47 published barriers of cleanly laid contacts on III–V crystals, nearly all pure metals and two on an antimony-covered face, it was 0.30 eV off (root mean square), and 0.19 eV too low on average. The difference between two contacts on one crystal was 0.22 eV off, which is worse than the 0.17 eV of predicting none, though the difference between two semiconductors under one metal did beat that. These compounds, the ordered alloys and interface energies are unchecked. So these values are this method's, and aren't known to be a real contact's.", "properties": {}}, "notes": ["every interface is clean and at 0 K; the search lets the outer 3 to 4 Å of each crystal mix, which for a reactive metal can take up most or all of the contact, as that may be only 11 Å thick", "the search is short and can miss the lowest arrangement, and the barriers have no image lowering or band bending", "the k-mesh is shifted to leave out the zone's centre, so states at a band's very edge aren't sampled; a negative barrier means that the Fermi level lies in the band, and its size is rough", "VASP supplied the band edges' small steps from the k-mesh to the true extrema, and the spin–orbit shift"], "caution": "Some of these results are doubtful; see the notes after them.", "electron_barrier_eV": 1.38, "hole_barrier_eV": 0.86, "hse06_band_gap_eV": 2.23, "interface_energy_J_per_m2": -1.69, "interface_energy_with_no_reservoir_J_per_m2": -0.82, "values_are": "means over the cells", "cells_without_a_result": 0, "barrier_standard_error_eV": 0.17, "barrier_standard_error_is": "from the difference between a cell's two interfaces", "chemical_potentials_against_the_elements_eV": {"Ga": -0.53, "P": -0.53, "Y": -0.39, "Ni": -0.39}, "cells": [{"contact_face": "(110)", "contact_strains_percent": [-0.7, -6.8], "area_angstrom2": 42.0, "formula": "Ga24Ni13P30Y16", "electron_barrier_eV": 1.33, "hole_barrier_eV": 0.9, "interface_energy_J_per_m2": -1.69, "rough_electron_barriers_at_the_semiconductors_upper_and_lower_faces_from_the_field_in_its_middle_eV": [1.0, 1.66], "k_mesh": [6, 4, 1], "largest_force_eV_per_angstrom": 0.054, "relaxation_settled": true, "thickest_mixed_layer_angstrom": 4.2, "contact_atoms": 29, "contact_atoms_over_3.6_angstrom_from_the_semiconductors": 8, "structure_from_the_learned_potential": {"lattice_angstrom": [[0.0, 5.45, 0.0], [-7.707, 0.0, 0.0], [1.649, -2.776, 39.226]], "species": ["Ni", "P", "Y", "P", "Y", "Y", "P", "Y", "Ga", "Ni", "Ni", "P", "P", "Ga", "P", "Ga", "Ga", "P", "Ga", "Ga", "P", "P", "Ga", "P", "Ga", "P", "Ga", "P", "Ga", "P", "Ga", "P", "Ga", "P", "Ga", "P", "Ga", "P", "Ga", "P", "Ga", "P", "Ga", "P", "Ga", "P", "Ga", "P", "Ga", "P", "P", "P", "Ga", "Ga", "Ga", "P", "P", "Y", "Ga", "P", "Y", "Y", "P", "Y", "Ni", "P", "Y", "Ni", "Ni", "Ni", "Y", "Y", "Ni", "Ni", "Y", "Y", "Ni", "Ni", "Y", "Y", "Ni", "Ni", "Y"], "cartesian_positions_angstrom": [[-1.355, 3.537, -16.433], [-3.566, 3.728, -16.254], [-2.624, 0.997, -16.087], [-7.548, 4.887, -15.494], [-6.573, 2.161, -15.392], [-1.889, 3.64, -13.744], [-4.528, 1.968, -13.584], [-5.472, 4.82, -13.315], [-0.445, 0.843, -12.934], [-2.771, 0.908, -12.884], [-6.266, 2.198, -12.112], [-3.365, 4.584, -11.645], [-7.595, 3.955, -11.63], [-1.991, 2.606, -11.195], [-5.822, 1.437, -9.954], [-7.61, 5.384, -9.646], [-3.895, 5.558, -9.581], [-1.867, 1.307, -9.358], [-5.791, 2.666, -7.864], [-1.9, 2.793, -7.578], [-3.882, 4.076, -7.73], [-7.663, 4.088, -7.683], [-3.882, -0.011, -5.793], [-5.771, 1.39, -5.829], [0.035, 0.016, -5.774], [-1.93, 1.342, -5.732], [-1.927, 2.725, -3.854], [-3.854, 4.088, -3.854], [-5.781, 2.725, -3.854], [0.0, 4.088, -3.854], [0.0, 0.0, -1.927], [-1.927, 1.362, -1.927], [-3.854, 0.0, -1.927], [-5.781, 1.362, -1.927], [-5.781, 2.725, 0.0], [0.0, 4.088, 0.0], [-1.927, 2.725, 0.0], [-3.854, 4.088, 0.0], [-3.854, 0.0, 1.927], [-5.781, 1.362, 1.927], [0.0, 0.0, 1.927], [-1.927, 1.362, 1.927], [-1.927, 2.725, 3.854], [-3.854, 4.088, 3.854], [-5.781, 2.725, 3.854], [0.0, 4.088, 3.854], [-0.025, -0.016, 5.774], [-1.923, 1.37, 5.822], [-3.848, -0.015, 5.781], [-5.802, 1.316, 5.738], [-3.866, 4.147, 7.722], [-7.684, 4.126, 7.754], [-5.683, 2.654, 7.597], [-1.984, 2.779, 7.732], [-0.068, 0.351, 9.481], [-5.666, 1.466, 9.784], [-1.959, 1.691, 9.864], [-5.227, 4.185, 10.13], [-2.249, 3.901, 10.822], [-7.744, 4.581, 11.625], [-7.346, 1.927, 12.124], [-3.371, 0.958, 12.183], [-4.105, 3.608, 12.619], [-6.215, 4.873, 14.012], [-5.148, 2.236, 14.072], [-1.251, 0.981, 14.372], [-2.072, 3.705, 14.461], [-7.374, 2.475, 15.205], [-5.751, 1.058, 16.064], [-5.184, 3.54, 16.13], [-3.28, 1.13, 16.386], [-0.134, 5.056, 17.005], [-1.002, 2.385, 17.304], [-5.227, 5.147, 17.911], [-6.15, 2.437, 18.426], [-2.954, 3.807, 18.694], [-3.771, 1.06, 19.243], [-0.452, 3.852, 19.899], [-1.188, 1.133, 20.15], [-5.858, 5.128, 20.593], [-6.647, 2.533, 21.391], [-3.122, 4.981, 21.502], [-3.979, 2.296, 21.693]]}, "structure_relaxed_in_r2scan": {"lattice_angstrom": [[0.0, 5.45, 0.0], [-7.707, 0.0, 0.0], [1.659, -2.803, 39.237]], "species": ["Ni", "P", "Y", "P", "Y", "Y", "P", "Y", "Ga", "Ni", "Ni", "P", "P", "Ga", "P", "Ga", "Ga", "P", "Ga", "Ga", "P", "P", "Ga", "P", "Ga", "P", "Ga", "P", "Ga", "P", "Ga", "P", "Ga", "P", "Ga", "P", "Ga", "P", "Ga", "P", "Ga", "P", "Ga", "P", "Ga", "P", "Ga", "P", "Ga", "P", "P", "P", "Ga", "Ga", "Ga", "P", "P", "Y", "Ga", "P", "Y", "Y", "P", "Y", "Ni", "P", "Y", "Ni", "Ni", "Ni", "Y", "Y", "Ni", "Ni", "Y", "Y", "Ni", "Ni", "Y", "Y", "Ni", "Ni", "Y"], "cartesian_positions_angstrom": [[-1.403, 3.567, -16.45], [-3.6, 3.723, -16.252], [-2.652, 0.99, -16.096], [-7.621, 4.908, -15.51], [-6.618, 2.171, -15.365], [-1.907, 3.671, -13.76], [-4.531, 1.949, -13.659], [-5.484, 4.839, -13.373], [-0.45, 0.9, -12.902], [-2.816, 0.911, -12.837], [-6.227, 2.215, -12.072], [-3.433, 4.526, -11.655], [-7.572, 3.964, -11.626], [-1.928, 2.654, -11.2], [-5.801, 1.432, -9.93], [-7.594, 5.377, -9.646], [-3.871, 5.548, -9.59], [-1.843, 1.307, -9.386], [-5.784, 2.662, -7.858], [-1.895, 2.782, -7.588], [-3.872, 4.073, -7.731], [-7.658, 4.083, -7.681], [-3.874, -0.014, -5.797], [-5.765, 1.385, -5.825], [0.037, 0.015, -5.776], [-1.925, 1.34, -5.736], [-1.927, 2.725, -3.854], [-3.854, 4.088, -3.854], [-5.781, 2.725, -3.854], [0.0, 4.088, -3.854], [0.0, 0.0, -1.927], [-1.927, 1.362, -1.927], [-3.854, 0.0, -1.927], [-5.781, 1.362, -1.927], [-5.781, 2.725, 0.0], [0.0, 4.088, 0.0], [-1.927, 2.725, 0.0], [-3.854, 4.088, 0.0], [-3.854, 0.0, 1.927], [-5.781, 1.362, 1.927], [0.0, 0.0, 1.927], [-1.927, 1.362, 1.927], [-1.927, 2.725, 3.854], [-3.854, 4.088, 3.854], [-5.781, 2.725, 3.854], [0.0, 4.088, 3.854], [-0.019, -0.016, 5.779], [-1.921, 1.372, 5.815], [-3.849, -0.011, 5.785], [-5.8, 1.32, 5.742], [-3.87, 4.142, 7.722], [-7.686, 4.134, 7.759], [-5.698, 2.654, 7.618], [-1.979, 2.784, 7.729], [-0.08, 0.335, 9.501], [-5.66, 1.468, 9.804], [-1.978, 1.682, 9.837], [-5.224, 4.192, 10.14], [-2.256, 3.876, 10.822], [-7.738, 4.556, 11.635], [-7.352, 1.903, 12.131], [-3.446, 1.002, 12.136], [-4.096, 3.615, 12.625], [-6.187, 4.844, 13.983], [-5.15, 2.262, 14.079], [-1.278, 1.003, 14.342], [-2.025, 3.729, 14.387], [-7.388, 2.429, 15.218], [-5.704, 1.028, 16.034], [-5.184, 3.555, 16.148], [-3.252, 1.178, 16.394], [-0.117, 5.087, 16.998], [-0.981, 2.424, 17.398], [-5.223, 5.155, 17.916], [-6.134, 2.438, 18.439], [-2.968, 3.822, 18.731], [-3.79, 1.034, 19.303], [-0.435, 3.822, 19.827], [-1.198, 1.12, 20.146], [-5.886, 5.144, 20.62], [-6.668, 2.573, 21.412], [-3.163, 5.007, 21.533], [-3.991, 2.306, 21.737]]}}, {"contact_face": "(100)", "contact_strains_percent": [-0.7, -5.3], "area_angstrom2": 42.0, "formula": "Ga27Ni12P31Y19", "electron_barrier_eV": 1.42, "hole_barrier_eV": 0.81, "interface_energy_J_per_m2": -1.7, "k_mesh": [4, 4, 1], "largest_force_eV_per_angstrom": 0.059, "relaxation_settled": true, "thickest_mixed_layer_angstrom": 4.5, "contact_atoms": 31, "contact_atoms_over_3.6_angstrom_from_the_semiconductors": 16, "structure_from_the_learned_potential": {"lattice_angstrom": [[3.854, 5.45, 0.0], [-3.854, 5.45, 0.0], [1.288, -0.75, 43.357]], "species": ["Ni", "Ni", "Ni", "Ni", "Y", "Y", "Y", "Y", "P", "P", "Ga", "Ga", "Y", "Y", "P", "P", "P", "P", "Ga", "Ga", "Ga", "Ga", "P", "P", "Ga", "P", "Ga", "P", "Ga", "P", "Ga", "P", "Ga", "P", "Ga", "P", "Ga", "P", "Ga", "P", "Ga", "P", "Ga", "P", "Ga", "P", "Ga", "P", "Ga", "P", "Ga", "P", "P", "P", "Ga", "Ga", "Ga", "Ga", "P", "P", "P", "P", "Ga", "Y", "Ga", "P", "Y", "P", "Ga", "Y", "Y", "P", "Y", "Ni", "Ni", "Ni", "Ni", "Y", "Y", "Y", "Y", "Ni", "Ni", "Ni", "Ni", "Y", "Y", "Y", "Y"], "cartesian_positions_angstrom": [[-1.927, 4.411, -18.044], [1.926, 4.411, -18.041], [0.001, 8.523, -17.402], [-0.004, 3.072, -17.404], [-0.0, 5.757, -16.41], [-0.002, 0.308, -16.412], [1.926, 8.484, -15.407], [1.926, 3.033, -15.408], [-1.93, 5.85, -14.317], [1.925, 5.851, -14.316], [1.933, 4.039, -12.679], [-1.921, 4.039, -12.678], [-0.001, 6.964, -12.3], [-0.001, 1.514, -12.3], [0.005, 4.218, -11.379], [0.005, 9.668, -11.379], [1.935, 6.876, -9.809], [-1.919, 6.876, -9.809], [0.008, 5.503, -9.43], [0.008, 10.953, -9.43], [1.934, 8.178, -7.81], [-1.919, 8.178, -7.81], [0.008, 4.074, -7.624], [0.008, 9.524, -7.625], [0.004, 0.021, -5.741], [-1.923, 6.831, -5.824], [0.004, 5.472, -5.741], [1.931, 6.831, -5.824], [1.927, 2.725, -3.854], [0.0, 9.538, -3.854], [-1.927, 2.725, -3.854], [0.0, 4.088, -3.854], [0.0, 0.0, -1.927], [-1.927, 6.812, -1.927], [0.0, 5.45, -1.927], [1.927, 6.812, -1.927], [-1.927, 8.175, 0.0], [0.0, 9.538, 0.0], [-1.927, 2.725, 0.0], [0.0, 4.088, 0.0], [0.0, 0.0, 1.927], [-1.927, 6.812, 1.927], [0.0, 5.45, 1.927], [1.927, 6.812, 1.927], [1.927, 2.725, 3.854], [0.0, 9.538, 3.854], [-1.927, 2.725, 3.854], [0.0, 4.088, 3.854], [-0.001, 0.011, 5.772], [-1.926, 6.822, 5.795], [-0.006, 5.444, 5.789], [1.918, 6.808, 5.767], [0.006, 9.552, 7.684], [-0.023, 4.055, 7.704], [1.894, 8.155, 7.709], [-1.914, 8.19, 7.733], [-0.007, 10.956, 9.571], [0.004, 5.416, 9.619], [1.899, 6.813, 9.622], [-1.903, 6.836, 9.682], [-0.056, 9.772, 11.576], [-0.092, 4.003, 11.574], [-1.888, 8.318, 11.561], [1.583, 7.669, 12.212], [-0.158, 5.078, 13.63], [-1.257, 7.246, 13.705], [-3.251, 5.322, 13.994], [1.838, 6.076, 14.604], [-1.274, 3.18, 15.024], [1.55, 3.552, 15.754], [-0.49, 6.325, 16.549], [-2.728, 4.266, 16.648], [3.193, 6.458, 17.081], [-0.728, 3.695, 17.568], [-0.605, 9.028, 17.86], [1.296, 2.426, 18.377], [1.23, 7.705, 18.463], [1.209, 4.993, 19.481], [-2.479, 5.049, 19.49], [-0.668, 2.288, 20.509], [-0.635, 7.778, 20.542], [3.22, 5.082, 21.606], [-0.647, 5.086, 21.639], [1.285, 6.411, 22.159], [-2.571, 6.428, 22.142], [1.284, 3.724, 23.198], [1.283, 9.18, 23.203], [3.209, 6.444, 24.262], [-0.641, 6.45, 24.278]]}, "structure_relaxed_in_r2scan": {"lattice_angstrom": [[3.854, 5.45, 0.0], [-3.854, 5.45, 0.0], [1.283, -0.726, 43.368]], "species": ["Ni", "Ni", "Ni", "Ni", "Y", "Y", "Y", "Y", "P", "P", "Ga", "Ga", "Y", "Y", "P", "P", "P", "P", "Ga", "Ga", "Ga", "Ga", "P", "P", "Ga", "P", "Ga", "P", "Ga", "P", "Ga", "P", "Ga", "P", "Ga", "P", "Ga", "P", "Ga", "P", "Ga", "P", "Ga", "P", "Ga", "P", "Ga", "P", "Ga", "P", "Ga", "P", "P", "P", "Ga", "Ga", "Ga", "Ga", "P", "P", "P", "P", "Ga", "Y", "Ga", "P", "Y", "P", "Ga", "Y", "Y", "P", "Y", "Ni", "Ni", "Ni", "Ni", "Y", "Y", "Y", "Y", "Ni", "Ni", "Ni", "Ni", "Y", "Y", "Y", "Y"], "cartesian_positions_angstrom": [[-1.921, 4.416, -18.064], [1.925, 4.406, -18.051], [0.005, 8.543, -17.416], [-0.006, 3.093, -17.416], [0.006, 5.781, -16.409], [0.001, 0.328, -16.417], [1.928, 8.514, -15.4], [1.925, 3.061, -15.399], [-1.925, 5.857, -14.311], [1.93, 5.858, -14.309], [1.932, 4.033, -12.662], [-1.922, 4.032, -12.663], [0.004, 6.925, -12.282], [0.004, 1.476, -12.283], [0.005, 4.192, -11.362], [0.005, 9.642, -11.362], [1.932, 6.872, -9.803], [-1.921, 6.872, -9.802], [0.006, 5.504, -9.424], [0.006, 10.954, -9.424], [1.931, 8.172, -7.807], [-1.922, 8.172, -7.807], [0.004, 4.069, -7.623], [0.004, 9.52, -7.623], [0.002, 0.019, -5.744], [-1.925, 6.833, -5.819], [0.002, 5.47, -5.744], [1.929, 6.833, -5.819], [1.927, 2.725, -3.854], [0.0, 9.538, -3.854], [-1.927, 2.725, -3.854], [0.0, 4.088, -3.854], [0.0, 0.0, -1.927], [-1.927, 6.812, -1.927], [0.0, 5.45, -1.927], [1.927, 6.812, -1.927], [-1.927, 8.175, 0.0], [0.0, 9.538, 0.0], [-1.927, 2.725, 0.0], [0.0, 4.088, 0.0], [0.0, 0.0, 1.927], [-1.927, 6.812, 1.927], [0.0, 5.45, 1.927], [1.927, 6.812, 1.927], [1.927, 2.725, 3.854], [0.0, 9.538, 3.854], [-1.927, 2.725, 3.854], [0.0, 4.088, 3.854], [0.002, 0.007, 5.768], [-1.92, 6.818, 5.792], [-0.0, 5.439, 5.785], [1.921, 6.808, 5.772], [0.016, 9.551, 7.684], [-0.015, 4.053, 7.701], [1.904, 8.152, 7.705], [-1.907, 8.185, 7.725], [0.007, 10.951, 9.572], [0.014, 5.405, 9.617], [1.911, 6.81, 9.627], [-1.89, 6.827, 9.67], [-0.065, 9.777, 11.583], [-0.088, 3.975, 11.551], [-1.879, 8.303, 11.545], [1.582, 7.658, 12.214], [-0.139, 5.085, 13.593], [-1.252, 7.232, 13.705], [-3.237, 5.283, 14.002], [1.87, 6.023, 14.586], [-1.317, 3.203, 15.046], [1.509, 3.529, 15.708], [-0.504, 6.314, 16.559], [-2.727, 4.212, 16.714], [3.214, 6.439, 17.055], [-0.729, 3.688, 17.612], [-0.627, 9.008, 17.841], [1.305, 2.41, 18.376], [1.24, 7.714, 18.434], [1.218, 5.019, 19.456], [-2.498, 5.125, 19.491], [-0.672, 2.347, 20.494], [-0.614, 7.822, 20.542], [3.212, 5.143, 21.622], [-0.641, 5.146, 21.645], [1.286, 6.411, 22.172], [-2.577, 6.419, 22.131], [1.287, 3.726, 23.162], [1.279, 9.194, 23.187], [3.209, 6.456, 24.324], [-0.644, 6.468, 24.337]]}}], "notes_on_the_results": {"notes": ["in cells 1 and 2 the two interfaces together are rich in the semiconductor's anions, as the search could choose among a face's endings and add atoms; a real contact with fewer to draw on could have another barrier", "in all of its cells the two crystals have mixed, so the interface isn't abrupt: the barrier there is that of the mixed layer found, and not of the contact's own crystal and face, and the interface energy includes the heat of that reaction, as far as this thin cell and short search let it go", "the search could add or remove atoms at the chemical potentials given, as if from a reservoir, and the interface energy includes what that gained; had the two crystals been their only source, with pure elements left over, the same cells would give −0.82 J/m², or less if those elements reacted in turn"]}, "run_times": ["structure search with the learned potential PET-MAD, 3 runs (83 to 136 atoms): 355 to 524 s each on 16 vCPUs (AMD EPYC, Intel Xeon).", "r²SCAN relaxation in our DFT code, 2 runs (83 to 89 atoms): 76 to 116 s each on 16 vCPUs (AMD EPYC).", "r²SCAN single point in our DFT code (83 atoms): 365 s on 16 vCPUs (Intel Xeon).", "r²SCAN single point in our DFT code (89 atoms): 102 s on 16 vCPUs (AMD EPYC)."]}